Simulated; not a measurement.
{"formula": "Ac4Tc6O19", "space_group": "I23", "property": "relaxed structure and formation energy", "method": {"name": "r²SCAN", "program": "dft", "known_error": "On oxides and halides in our tests, it missed measured formation enthalpies by 0.07 eV per atom and volumes by 1% on average."}, "notes": ["A learned potential took the relaxation's first steps, and DFT finished it. No distortion of lower symmetry was looked for, except any that an order of spins or orbitals brings, so the crystal may be unstable against one.", "The values with spin–orbit coupling rest on a further run, with no atom moved and the spins started along c. All the others leave it out.", "The hull is built from a list of measured and predicted phases of these elements, in the same method. Most of those were relaxed by a learned potential and then loosely by DFT, which in a few left the potential's cell as it was.", "In our tests the cohesive energies of 22 transition metals missed by 0.4 eV per atom on average, and a compound carries its elements' errors in proportion.", "The density takes Tc's mass number as 98.", "The states at the Fermi level are averaged over about 0.1 eV.", "A label such as O1 counts that element's sites, in the structure's order.", "The formation energy is relative to fcc Ac, hcp Tc and O₂ molecules.", "Our list of phases has no other structure of this formula, so none was compared.", "Technetium and actinium have no stable isotopes, so this crystal is radioactive.", "Without a U, r²SCAN can turn an insulating oxide or halide with moments into a metal.", "r²SCAN can give a metal moments that are too large, or that the real one lacks, and can choose the wrong order."], "caution": "Some of these results are doubtful; see the notes after them.", "values": {"formation_energy_eV_per_atom": -2.488, "energy_above_hull_meV_per_atom": 0, "cohesive_energy_eV_per_atom": 6.13, "band_gap_eV": 0.0, "states_at_fermi_level_per_eV_per_atom": 0.17, "unenhanced_sommerfeld_coefficient_mJ_per_K2_per_mol_of_atoms": 0.39, "density_g_per_cm3": 7.74, "volume_Å3_per_atom": 13.32, "magnetic_order": "antiferromagnetic", "kind_of_order_is_decided_in_this_method": true, "net_moment_μB_per_formula_unit": 0.0, "formation_energy_with_spin_orbit_eV_per_atom": -2.484, "band_gap_with_spin_orbit_eV": 0.0, "states_at_fermi_level_with_spin_orbit_per_eV_per_atom": 0.16, "dimensions_of_bonding": 3, "is_polar": false, "nearest_neighbours_Å": {"Tc–O": 1.97, "Ac–O": 2.58}, "neighbours": {"Ac": "10 O at 2.58 to 2.93 Å", "Tc": "6 O (2 at 1.97, 2 at 1.98 and 2 at 2.00 Å) and 1 Tc at 2.51 Å [TcO₆ octahedron, angles 84 to 102°]", "O1": "4 Ac at 2.58 Å", "O2": "2 Tc at 2.00 Å (78° apart) and 2 Ac at 2.61 Å", "O3": "2 Tc at 1.97 and 1.98 Å (129° apart) and 2 Ac at 2.66 and 2.93 Å"}, "shortest_distances_of_other_pairs_Å": {"Ac–Tc": 3.45}, "lowest_mixture_of_other_formulas": [{"formula": "Ac3Tc2O9", "space_group": "P-1", "share_of_atoms": 0.483, "formation_energy_eV_per_atom": -2.824, "structure_is_by_analogy": true}, {"formula": "TcO2", "space_group": "P2_1/c", "share_of_atoms": 0.259, "formation_energy_eV_per_atom": -1.667, "structure_is_from": "the Materials Project"}, {"formula": "Ac2Tc3O10", "space_group": "C2/m", "share_of_atoms": 0.259, "formation_energy_eV_per_atom": -2.399, "structure_is_from": "Alexandria"}], "energy_above_that_mixture_meV_per_atom": -73}, "structure": {"cell": {"a": 9.176}, "sites": [["Ac", "8c", 0.1625, 0.1625, 0.1625], ["Tc", "12e", 0.1368, 0.5, 0], ["O", "2a", 0, 0, 0], ["O", "12d", 0.331, 0, 0], ["O", "24f", 0.0227, 0.2872, 0.6526]], "relaxed_in": "r²SCAN", "before_relaxation": {"source": "a guess, made by putting other elements into another crystal's structure, and relaxing or resizing it with learned potentials", "space_group": "I23", "cell": {"a": 9.115}, "sites": [["Ac", "8c", 0.161, 0.161, 0.161], ["Tc", "12e", 0.1329, 0.5, 0], ["O", "2a", 0, 0, 0], ["O", "12d", 0.3274, 0, 0], ["O", "24f", 0.0205, 0.2864, 0.6524]]}}, "notes_on_the_results": {"notes": ["Through its 10 O, Ac shares faces with 3 Tc, edges with 3 Ac and 3 Tc, and corners with 6 Ac and 3 Tc. Through its 6 O, Tc shares faces with 2 Ac, edges with 2 Ac and 1 Tc, and corners with 2 Ac and 4 Tc (Tc–O–Tc 129°).", "The relaxed crystal is itself among the listed phases, one built by analogy with a form of La₄Tc₆O₁₉.", "In its magnetic order, a distortion shifts atoms by up to 0.01 Å, which is averaged out in the structure that is given.", "Its Fermi level lies about 0.3 eV below a gap of about 0.5 eV, with 2 holes between them for every 29 atoms."]}, "run_times": {"relaxation_and_ground_state": ["The learned potential PET-MAD, first guess at the structure, which DFT may not use (29 atoms): 16 s on 4 vCPUs (AMD EPYC).", "r²SCAN single point, 5 runs (29 atoms): from 50 s (4×4×4 k-mesh, light settings) to 2.0 min (3×3×3 k-mesh, spin-polarised) on 4 vCPUs (Intel Xeon), summing to 6.9 min.", "r²SCAN single point, 14 runs: from 36 s (29 atoms, 256 k-points) to 3.9 min (29 atoms, 256 k-points, spin-polarised) on 16 vCPUs (Intel Xeon), summing to 26 min.", "r²SCAN relaxation, 14 runs: from 92 s (29 atoms, 5×5×5 k-mesh, spin-polarised, 2 steps) to 21 min (58 atoms, 54 k-points, spin-polarised, 2 steps) on 16 vCPUs, summing to 1.8 h.", "r²SCAN single point with band energies (29 atoms, 256 k-points, bands at 107 k-points, spin-polarised): 2.1 min on 16 vCPUs (AMD EPYC).", "r²SCAN single point with density of states (29 atoms, 4×4×4 k-mesh, 8×8×8 k-mesh for the density of states, spin-polarised): 3.2 min on 16 vCPUs (Intel Xeon).", "r²SCAN+SOC single point with density of states (29 atoms, 4×4×4 k-mesh, 8×8×8 k-mesh for the density of states): 2.3 h on 16 vCPUs (Intel Xeon).", "Together these used 75 vCPU-hours."]}}